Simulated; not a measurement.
{"formula": "Sr2AuN", "space_group": "Cmcm", "property": "phonon spectrum", "method": {"name": "harmonic phonons by finite displacements in r²SCAN", "program": "The DFT code for the forces and phonopy 4.13 for the interpolation, with our own scripts for the force constants and sums", "known_error": "In our tests on crystals that r²SCAN makes metals without moments, the entropy at 298 K was typically 2% from the measured one and at worst 13% too low (13 crystals), the highest optical frequency at Γ, without any longitudinal shift, typically 4% and at worst 14% (14), and the zone's boundary wasn't tested."}, "notes": ["The force constants are from frozen waves at 12 distinct wavevectors, on a superlattice that is at least 10 Å across. The softest waves were calculated again with more k-points.", "The electrons are smeared by 0.15 eV, which weakens any anomaly that comes from the Fermi surface.", "The sums over the modes are given whether or not the crystal survives to each temperature, and leave out anharmonicity, thermal expansion and the electrons' part.", "The k-points can move a metal's low modes far: in our tests a denser mesh raised one by half in one metal, and made a large imaginary one real in another.", "An instability that the Fermi surface causes between the calculated wavevectors could be missed, as could a weak one to a uniform strain.", "The Debye temperature is that of a Debye spectrum with the same mean frequency, and can lie far from the usual one, which rests on the sound waves.", "The dispersion's lines are in the reciprocal axes of the conventional cell, and run from Γ up to the wave that doubles the primitive cell. A point with * is interpolated, which is least sure for the lowest branches, and can make a real mode imaginary.", "Wavevectors q are in the reciprocal axes of the conventional cell. After ≡ comes the shortest equivalent one.", "The values leave out spin–orbit coupling."], "caution": "Some of these results are doubtful; see the notes after them.", "structure": {"cell": {"a": 3.751, "b": 19.083, "c": 5.252}, "sites": [["Sr", "4c", 0, 0.1003, 0.25], ["Sr", "4c", 0, 0.2854, 0.25], ["Au", "4c", 0, 0.4602, 0.25], ["N", "4c", 0, 0.6921, 0.25]], "relaxed_in": "r²SCAN", "starting_structure": "a measured one from the Crystallography Open Database"}, "values": {"has_imaginary_modes": false, "highest_frequency_cm-1": 413, "optical_frequencies_at_gamma_cm-1": [31, 49, 50, 54, 59, 81, 85, 98, 102, 108, 115, 119, 161, 174, 185, 257, 259, 261, 290, 354, 409], "frequencies_at_zone_boundary_cm-1": {"q = (1/2, 1/2, 1/2)": [22, 22, 50, 50, 59, 59, 88, 88, 116, 116, 118, 118, 145, 145, 152, 152, 189, 189, 284, 284, 293, 293, 413, 413], "q = (1, 0, 0) ≡ (0, 1, 0)": [23, 26, 30, 30, 40, 53, 60, 65, 69, 84, 93, 101, 108, 118, 119, 158, 174, 185, 255, 259, 263, 287, 385, 406], "q = (1/2, 1/2, 0)": [29, 31, 43, 56, 57, 60, 92, 96, 108, 108, 125, 126, 129, 130, 150, 168, 175, 176, 245, 248, 284, 285, 397, 398], "q = (0, 0, 1/2)": [37, 37, 50, 50, 53, 53, 73, 73, 84, 84, 102, 102, 110, 110, 130, 130, 189, 189, 266, 266, 306, 306, 412, 412], "q = (1, 0, 1/2) ≡ (0, 1, 1/2)": [37, 37, 51, 51, 57, 57, 73, 73, 76, 76, 103, 103, 120, 120, 129, 129, 186, 186, 266, 266, 307, 307, 411, 411]}, "dispersion_cm-1": {"(ζ, 0, 0)": {"ζ = 0": [0, 0, 0, 31, 49, 50, 54, 59, 81, 85, 98, 102, 108, 115, 119, 161, 174, 185, 257, 259, 261, 290, 354, 409], "ζ = 1/4*": [31, 34, 35, 46, 54, 58, 70, 80, 96, 98, 110, 120, 123, 127, 139, 164, 172, 173, 250, 273, 311, 341, 341, 386], "ζ = 1/2*": [29, 31, 43, 56, 57, 60, 92, 96, 107, 109, 124, 127, 129, 130, 150, 168, 175, 177, 245, 249, 284, 285, 396, 399], "ζ = 3/4*": [27, 37, 39, 52, 54, 56, 74, 77, 91, 98, 113, 119, 123, 134, 138, 161, 173, 173, 253, 271, 312, 325, 356, 388], "ζ = 1": [23, 26, 30, 30, 40, 53, 60, 65, 69, 84, 93, 101, 108, 118, 119, 158, 174, 185, 255, 259, 263, 287, 385, 406]}, "(0, ζ, 0)": {"ζ = 0": [0, 0, 0, 31, 49, 50, 54, 59, 81, 85, 98, 102, 108, 115, 119, 161, 174, 185, 257, 259, 261, 290, 354, 409], "ζ = 1/4*": [7, 8, 16, 30, 47, 48, 57, 59, 82, 84, 98, 102, 108, 115, 119, 160, 175, 185, 256, 259, 261, 289, 358, 409], "ζ = 1/2*": [14, 16, 29, 32, 42, 45, 59, 61, 80, 82, 96, 101, 108, 117, 119, 159, 175, 185, 256, 259, 262, 289, 368, 409], "ζ = 3/4*": [20, 23, 27, 36, 42, 45, 60, 64, 74, 83, 94, 101, 108, 117, 119, 158, 175, 185, 255, 259, 263, 288, 379, 408], "ζ = 1": [23, 26, 30, 30, 40, 53, 60, 65, 69, 84, 93, 101, 108, 118, 119, 158, 174, 185, 255, 259, 263, 287, 385, 406]}, "(0, 0, ζ)": {"ζ = 0": [0, 0, 0, 31, 49, 50, 54, 59, 81, 85, 98, 102, 108, 115, 119, 161, 174, 185, 257, 259, 261, 290, 354, 409], "ζ = 1/8*": [14, 15, 26, 32, 51, 51, 58, 61, 81, 84, 100, 101, 108, 111, 118, 165, 169, 189, 258, 260, 271, 293, 362, 408], "ζ = 1/4*": [27, 28, 34, 40, 52, 57, 58, 81, 81, 83, 101, 102, 104, 106, 116, 159, 174, 192, 261, 263, 293, 298, 381, 407], "ζ = 3/8*": [34, 36, 42, 46, 53, 57, 66, 78, 82, 90, 101, 104, 106, 109, 114, 147, 183, 192, 265, 266, 302, 305, 401, 411], "ζ = 1/2": [37, 37, 50, 50, 53, 53, 73, 73, 84, 84, 102, 102, 110, 110, 130, 130, 189, 189, 266, 266, 306, 306, 412, 412]}}, "density_of_states": {"bin_width_cm-1": 25, "percent_of_modes": [1, 13, 13, 11, 16, 7, 8, 5, 0, 0, 7, 4, 4, 2, 1, 4, 3]}, "mean_frequency_cm-1": 154, "mean_frequency_by_element_cm-1": {"Sr": 126, "Au": 48, "N": 315}, "debye_temperature_of_the_mean_frequency_K": 295, "widest_gap_cm-1": 51, "branch_groups": [{"branches": 18, "range_cm-1": [0, 192], "kinetic_energy_percent": {"Sr": 65, "Au": 33}}, {"branches": 6, "range_cm-1": [243, 413], "kinetic_energy_percent": {"N": 96}}], "zero_point_energy_meV_per_atom": 28.6, "vibrational_free_energy_meV_per_atom": {"50 K": 27, "100 K": 21, "200 K": -5, "298 K": -41, "600 K": -195, "1000 K": -459}, "vibrational_entropy_J_per_K_mol_atoms": {"50 K": 7.6, "100 K": 17.2, "200 K": 30.9, "298 K": 39.9, "600 K": 56.8, "1000 K": 69.4}, "isochoric_heat_capacity_J_per_K_mol_atoms": {"50 K": 10.6, "100 K": 17.0, "200 K": 21.9, "298 K": 23.4, "600 K": 24.5, "1000 K": 24.8}, "isochoric_specific_heat_at_298_K_J_per_g_K": 0.242, "mean_on_site_force_constant_N_per_m": {"Sr": 92, "Au": 31, "N": 86}, "rms_displacement_along_one_axis_at_298_K_Å": {"Sr": 0.097, "Au": 0.15, "N": 0.102}, "rms_displacement_along_one_axis_at_0_K_Å": {"Sr": 0.042, "Au": 0.045, "N": 0.065}, "rms_displacement_by_axis_at_298_K_Å": {"Sr": {"a": 0.095, "b": 0.095, "c": 0.101}, "Au": {"a": 0.194, "b": 0.113, "c": 0.132}, "N": {"a": 0.1, "b": 0.103, "c": 0.103}}}, "ground_state": {"method": "r²SCAN", "program": "dft", "energy_above_hull_meV_per_atom": 3, "magnetic_order": "none"}, "notes_on_the_results": {"notes": ["The zone's boundary is listed only where a wave doubles the cell. The softest mode there has 94% of its kinetic energy on Au, and moves the atoms mostly along a. Au moves furthest.", "It's calculated as a metal, without LO–TO splitting, so if the real crystal has a gap, the top of each band of modes may be too low.", "The remaining notes are on the crystal's structure and ground state.", "The ground state's bands, in r²SCAN, touch or overlap only slightly, and that functional can close a real gap."]}, "run_times": {"this_property": ["r²SCAN single point, 72 runs: from 23 s (8 atoms, 576 k-points) to 5.0 min (48 atoms, 96 k-points) on 16 vCPUs, summing to 2.3 h.", "phonopy, phonon spectrum and thermal properties from given force constants (8 atoms): 2 s on 4 vCPUs (AMD EPYC).", "phonopy, phonon density of states from given force constants (8 atoms): 2 s on 4 vCPUs (AMD EPYC).", "phonopy, phonon dispersion from given force constants (8 atoms): 2 s on 4 vCPUs (AMD EPYC).", "Together these used 37 vCPU-hours."]}}